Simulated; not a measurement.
{"formula": "Hf3Ni2Ge3", "space_group": "Cmcm", "property": "electric field gradients and quadrupole couplings", "method": {"name": "r²SCAN", "program": "our DFT code", "known_error": "In our tests on 74 crystals, 83 quadrupole couplings of various elements lay typically 10% from the measured ones, and within 25% four times in five, though small ones can be far off."}, "notes": ["The gradients are for atoms at rest. Vzz is the tensor's principal value of largest size. A coupling is the size of eQVzz/h, for the isotope's tabulated quadrupole moment Q (Stone, IAEA, INDC(NDS)-0833, 2021). A site's number counts its element's sites in the structure's order.", "Spin–orbit coupling is left out, which can move the gradients at and beside Hf. In our tests it moved some heavy elements' by next to nothing, and Bi's in Bi₂Se₃ by over half.", "The gradient at Ni is less sure than the known error says. In our repeats of gradients over 0.3 × 10²¹ V/m² that passed our other checks, our DFT code's and VASP's sizes differed by over a quarter at 17 of 48 sites of Ni and 12 of 44 of Ir, against 4% of all others."], "caution": "Some of these results are doubtful; see the notes after them.", "structure": {"cell": {"a": 3.899, "b": 9.896, "c": 13.168}, "sites": [["Hf", "4c", 0, 0.1366, 0.25], ["Hf", "8f", 0, 0.427, 0.1171], ["Ni", "8f", 0, 0.2811, 0.5953], ["Ge", "4c", 0, 0.8468, 0.25], ["Ge", "8f", 0, 0.1174, 0.041]], "relaxed_in": "r²SCAN", "starting_structure": "a calculated one from the Open Quantum Materials Database"}, "values": {"sites": {"Hf1": {"Vzz_1e21_V_per_m2": 6.3, "asymmetry": 0.82, "isotope": "177Hf", "quadrupole_coupling_size_MHz": 513, "highest_NQR_line_MHz": 102}, "Hf2": {"Vzz_1e21_V_per_m2": -6.64, "asymmetry": 0.76, "isotope": "177Hf", "quadrupole_coupling_size_MHz": 541, "highest_NQR_line_MHz": 109}, "Ni": {"Vzz_1e21_V_per_m2": 1.38, "asymmetry": 0.35, "isotope": "61Ni", "quadrupole_coupling_size_MHz": 5.42, "highest_NQR_line_MHz": 2.77}, "Ge1": {"Vzz_1e21_V_per_m2": -3.25, "asymmetry": 0.09, "Vzz_axis": "along a", "isotope": "73Ge", "quadrupole_coupling_size_MHz": 15.4, "highest_NQR_line_MHz": 2.57}, "Ge2": {"Vzz_1e21_V_per_m2": 9.1, "asymmetry": 0.15, "Vzz_axis": "at 61° to its shortest bond (to Ni)", "isotope": "73Ge", "quadrupole_coupling_size_MHz": 43.1, "highest_NQR_line_MHz": 7.17}}}, "ground_state": {"method": "r²SCAN", "program": "our DFT code", "energy_above_hull_meV_per_atom": 36, "magnetic_order": "none"}, "notes_on_the_results": {"notes": ["By Löwdin's projections, Ge1's p orbital along the axis of Vzz holds 1.10 electrons, and the two across it 1.07 each on average; Ge2's p orbital along the axis of Vzz holds 0.95 electrons, and the two across it 1.13 each on average. These counts move charge from anions to cations, so they compare only between sites with like neighbours, and to about 0.03 electron. In our tests an imbalance of under 0.2 electron followed the gradient poorly.", "At Hf1, Hf2 and Ni, a coarser mesh of k-points may change the gradient by up to a quarter, or by 0.04 × 10²¹ V/m² where it is small.", "Where the asymmetry is near 1, Vzz's sign and axis say little."]}, "run_times": {"this_property": ["Our DFT code, r²SCAN single point with electric field gradients, 2 runs (16 atoms): 17 s (450 k-points) and 41 s (864 k-points) on 16 vCPUs (AMD EPYC).", "Our DFT code, r²SCAN single point (16 atoms, 450 k-points): 38 s on 16 vCPUs (AMD EPYC).", "Together these used 26 vCPU-minutes."]}}